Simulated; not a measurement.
{"formula": "Co0.75Mg0.25F2", "space_group": "P4_2/mnm", "property": "random alloy", "of": {"alloy": "Co1-xMgxF2", "x": 0.25}, "method": {"name": "r²SCAN+U (U = 2.3 eV on Co) on a special quasirandom cell of 60 atoms, at 0 K and without the entropy of mixing; the gap is HSE06's without spin–orbit coupling, from that cell's highest filled level to its lowest empty one", "program": "The DFT code, and icet 4.0 for the arrangement", "known_error": "In our tests on 44 magnetic insulators of 3d metals, HSE06 missed the measured gap, mostly an edge of absorption, by 0.7 eV on average, and was usually too wide."}, "notes": ["The gap is that of one small arrangement, whose outermost levels may lie on a few atoms, so it can differ in a larger cell.", "r²SCAN+U can choose the wrong magnetic order for an end member, or give one to a crystal that really has none.", "The distances are means over each shared site's 6 nearest atoms.", "The formation energy is relative to Co's fitted energy, hcp Mg and F₂'s fitted energy."], "structure": {"cell": {"a": 4.678, "c": 3.151}, "sites": [[{"Co": 0.75, "Mg": 0.25}, "2a", 0, 0, 0], ["F", "4f", 0.3038, 0.3038, 0]], "relaxed_in": "r²SCAN+U", "starting_structure": "one between the relaxed CoF2 and MgF2, both begun in the structure of CoF2, which is a measured one from the Crystallography Open Database"}, "values": {"band_gap_eV": 5.0, "mixing_energy_meV_per_atom": 2.1, "interaction_parameter_eV_per_shared_site": 0.034, "formation_energy_eV_per_atom": -2.733, "net_spin_moment_μB_per_atom": null, "mean_sizes_of_spin_moments_in_atomic_spheres_μB": {"Co": 2.64}, "density_g_per_cm3": 4.25, "volume_Å3_per_atom": 11.49, "volume_above_vegards_law_percent": 0.1, "mean_nearest_neighbour_distances_Å": {"Co–F": 2.04, "Mg–F": 2.0}}, "ground_state": {"method": "r²SCAN+U", "program": "dft", "energy_above_hull_meV_per_atom": 2}, "notes_on_the_results": {"notes": ["The cell's spins were started in the antiferromagnetic order that was found for CoF2, with its ions' orbitals filled as in the end members. No other start was tried, so a lower state may exist, and a real alloy's spins may be disordered. The mixing energy is taken from each end member's own lowest state, which for MgF2 has no moments.", "The cell's net moment of 0.05 μB per atom doesn't count as a value, since it depends on how this one arrangement shares the atoms between the two directions of spin.", "The structure is the supercell's average, in CoF2's symmetry, and the atoms lie up to 0.07 Å from its sites. A learned potential took the relaxation's first steps, and DFT finished it."]}, "run_times": {"this_property": ["r²SCAN+U single point, 18 runs: from 4 s (6 atoms, 175 k-points, spin-polarised) to 16 s (24 atoms, 32 k-points, spin-polarised, light settings) on 4 vCPUs (AMD EPYC), summing to 2.4 min.", "r²SCAN+U search for the lowest filling of the orbitals, 2 runs (6 atoms, 45 k-points, spin-polarised, light settings): 4 to 23 s each on 4 vCPUs (AMD EPYC).", "r²SCAN+U relaxation (6 atoms, 175 k-points, spin-polarised, 5 steps): 8 s on 4 vCPUs (AMD EPYC).", "r²SCAN+U relaxation (6 atoms, 512 k-points, spin-polarised, 5 steps): 11 s on 16 vCPUs (AMD EPYC).", "r²SCAN+U single point with band energies, 2 runs (6 atoms, 512 k-points, spin-polarised): 11 s (bands at 48 k-points) and 17 s (bands at 166 k-points) on 4 vCPUs (AMD EPYC).", "The learned potential PET-MAD, first guess at the structure, which DFT may not use (6 atoms): 11 s on 4 vCPUs (Intel Xeon).", "r²SCAN single point, 3 runs (6 atoms): from 5 s (128 k-points, spin-polarised) to 6 s (175 k-points, spin-polarised) on 4 vCPUs (AMD EPYC), summing to 16 s.", "r²SCAN relaxation, 3 runs (6 atoms): from 4 s (90 k-points, 2 steps) to 9 s (72 k-points, 7 steps) on 4 vCPUs (AMD EPYC), summing to 19 s.", "r²SCAN single point with band energies, 2 runs (6 atoms, 588 k-points): 5 s (bands at 3 k-points) and 6 s (bands at 108 k-points) on 4 vCPUs (AMD EPYC).", "The learned potential PET-OMat, relaxations of the shaken end members, with the choice of their supercell (60 atoms): 23 s on 4 vCPUs (AMD EPYC).", "icet and the learned potential PET-OMat, search for a special quasirandom structure, and its relaxation to start DFT from (60 atoms): 24 s on 4 vCPUs (AMD EPYC).", "r²SCAN+U relaxation (60 atoms, 18 k-points, spin-polarised, 4 steps): 2.6 min on 16 vCPUs (AMD EPYC).", "r²SCAN+U single point (60 atoms, 60 k-points, spin-polarised): 6.3 min on 16 vCPUs (AMD EPYC).", "r²SCAN+U single point with band energies, 2 runs (60 atoms, 60 k-points, spin-polarised): 7.1 min (bands at 60 k-points) and 9.3 min (bands at 95 k-points) on 16 vCPUs (AMD EPYC).", "HSE06 single point with band energies (60 atoms, 8 k-points, bands at 3 k-points, spin-polarised): 4.3 min on 32 vCPUs (AMD EPYC).", "Together these used 9.4 vCPU-hours.", "Its runs, timed or not, include those on its pure end members."]}}